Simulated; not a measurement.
{"property": "XPS core-level shifts at a defect", "host": "In₀.₅Ga₀.₅As, with In and Ga in alternate (001) planes (the real alloy is mostly random)", "formula": "InGaAs2", "space_group": "P-4m2", "defect": "Sb on a site of Ga", "symbol": "Sb_Ga(+2)", "charge": 2, "series": ["Core-level shifts of the host's atoms around a guest on a site of Ga in In₀.₅Ga₀.₅As, with In and Ga in alternate (001) planes (the real alloy is mostly random)"], "method": "Every value is calculated by DFT, and not measured, in the plane-wave PAW program VASP 6.6.1. The cell has 216 sites, on a lattice from r²SCAN in our DFT code, with one mean-value k-point, a cutoff of 410 eV, a finer grid for the density than usual and the PAW files As_GW, Ga_GW, In and Sb_d_GW. The Ga that gets a hole has Ga_d_GW instead, whose d shell is in the valence, both with the hole and without, but not in the relaxation or the table of atoms. The In that gets a hole has In_d instead, whose d shell is in the valence, both with the hole and without, but not in the relaxation or the table of atoms. The start is the lowest state of this charge in an earlier search of many sites, shapes and spins, in r²SCAN and HSE06. Its relaxation is in the meta-GGA r²SCAN, as a closed shell. That state's bonds, charges and core levels are used to choose at most three atoms, within 5.5 Å of the defect. On that structure, r²SCAN, the screened hybrid HSE06 and the GGA PBEsol give each one's binding energy as the difference of two total energies (ΔSCF), without and with a whole core hole. Its electron leaves the cell, the valence electrons relax, and the atoms and the other core electrons are held. The hole has no spin, and there is no spin–orbit coupling. Such an energy holds a constant of the PAW file, so only its shift is given, from a reference in the same supercell. Our own code aligns each cell with the perfect one by its far atoms' core levels, and takes out the potential of a charged defect's images, as Kumagai and Oba's point charges (Phys. Rev. B 89, 195205) in the crystal's calculated static permittivity. Bader charges are from critic2, with the smooth valence density summed in the whole density's basins, so they can differ from all-electron ones. The warm-ups start from neutral atoms' density, which in a charged cell draws a harmless warning from VASP's mixer (BRMIX).", "definitions": "A positive shift is to a higher binding energy. It's that between two peaks of one sample, with one Fermi level, in the limit of few defects. A defect that moves the Fermi level also moves all the peaks together, which isn't counted. A charged defect's own potential is counted, with no screening by free carriers or by a nearby defect of the other sign. The initial-state part is from the Kohn–Sham core level in the ground state, and the screening part is the rest, which is negative where the electrons screen the hole better than at the reference. The final state is the one that an SCF with a closed shell reached, and there are no satellites, widths or intensities. Few atoms lie beside a dilute defect, so a shift doesn't show that its peak could be seen. A small v is a vacancy.", "lab_check": "This method missed its lab check, whose mark was a mean miss of 25%. On 36 shifts of a host's atom with one or two known bonds changed, r²SCAN's mean miss was 0.63 eV, or 56% of the measured shifts' mean size (59% in HSE06 and 52% in PBEsol). Of the 34 that were measured at 0.3 eV or more, it gave 33 the right sign and 1 almost no shift, but it gave the smaller shift of Si–H in silicon the wrong sign. All are lines of O, C, Si, Ge or As, so no metal's line was checked, and none was measured at a lone defect in a bulk crystal. They are of the same bond at a surface, at an interface or in a film, where its strain, screening and charge differ. Our shift was too large in 13 of the 14 where our defect was charged (mostly O–H), and too small in 15 of the 22 where it was neutral. On 6 shifts between two forms of a guest, mostly in heavily doped or implanted samples, r²SCAN's mean miss was 2.55 eV (89%), with every sign right. Most of that miss is from two shifts in SiO₂ between forms of opposite charge, which it made about 2.5 times too large.", "known_error": "In our tests in r²SCAN, a cell about twice as large moved 35 shifts at 16 charged defects by a mean 0.02 eV (1.5% of their mean size) and at most 0.08, and 12 shifts at 6 neutral ones by a mean 0.04 eV (6%) and at most 0.15, at a deep defect in silicon. A cutoff of 600 eV with harder PAW files for the light elements moved 20 shifts by a mean 0.01 eV (0.7%). Like atoms' core levels in the perfect cells differ by up to 0.04 eV, and mostly by under 0.01, so a shift of under 0.1 eV means little. Searching 47 defects again, with three times the random moves, found a state that was over 0.1 eV lower at 5 of their 154 stable charges (3%), all in oxides.", "notes": ["Sb's own line isn't given, as this defect is the reference for Sb's other forms in this crystal.", "With one k-point, atoms that should be alike beside a deep defect in silicon can differ in their places and shifts, and the most shifted of them is the one given. This host's narrow gap probably gives it the same error.", "This PAW file for As freezes the shallow 3d shell that holds the hole, which can put its shifts off, above all beside O or F. "], "lines": [{"line": "As 3d", "atom": "As3", "which": "the As whose bonds the defect changes most, or one of several such, which is on or near a site of its own, 2.6 Å from the nearest part of the defect", "neighbours_in_r²SCAN": "1 Ga at 2.53 Å, 1 Sb at 2.63 Å and 2 In at 2.67 Å", "Bader_charge_in_r²SCAN_e": -0.57, "against": "the line of As in the perfect crystal", "note": "With the hole the lowest empty level lies only 0.14 eV in r²SCAN and 0.06 eV in PBEsol above the highest filled one, at this k-point, and the far atoms feel only part of the charge that they do of a hole in the perfect crystal (59% in PBEsol). So some charge may have fallen towards that hole, or another final state may lie close by, and this shift is less sure.", "shift_eV": {"r²SCAN": 0.92, "HSE06": 0.98, "PBEsol": 0.81}, "agreement_between_methods": "The three methods agree on the sign. They span 0.17 eV, or 19% of their mean size.", "parts_in_r²SCAN_eV": {"initial_state": 1.04, "screening": -0.12}, "alignment_and_images_included_in_r²SCAN_eV": 0.33, "reference_sites_in_r²SCAN": [{"neighbours": "2 Ga at 2.48 Å and 2 In at 2.63 Å", "Bader_charge_e": -0.69}]}, {"line": "In 3d", "atom": "In12", "which": "of the In at and around the defect, the one with the largest initial-state shift, which is on or near a site of its own, 4.2 Å from the nearest part of the defect", "neighbours_in_r²SCAN": "4 As at 2.61 to 2.67 Å", "Bader_charge_in_r²SCAN_e": 0.71, "against": "the line of In in the perfect crystal", "shift_eV": {"r²SCAN": 0.48, "HSE06": 0.49, "PBEsol": 0.44}, "agreement_between_methods": "The three methods agree on the sign. They span 0.05 eV, or 11% of their mean size.", "parts_in_r²SCAN_eV": {"initial_state": 0.49, "screening": -0.01}, "alignment_and_images_included_in_r²SCAN_eV": 0.32, "reference_sites_in_r²SCAN": [{"neighbours": "4 As at 2.63 Å", "Bader_charge_e": 0.71}]}, {"line": "Ga 2p", "atom": "Ga6", "which": "of the Ga at and around the defect, the one with the largest initial-state shift, which is on or near a site of its own, 4.2 Å from the nearest part of the defect", "neighbours_in_r²SCAN": "4 As at 2.46 to 2.53 Å", "Bader_charge_in_r²SCAN_e": 0.68, "against": "the line of Ga in the perfect crystal", "shift_eV": {"r²SCAN": 0.48, "HSE06": 0.5, "PBEsol": 0.44}, "agreement_between_methods": "The three methods agree on the sign. They span 0.06 eV, or 13% of their mean size.", "parts_in_r²SCAN_eV": {"initial_state": 0.49, "screening": -0.01}, "alignment_and_images_included_in_r²SCAN_eV": 0.32, "reference_sites_in_r²SCAN": [{"neighbours": "4 As at 2.48 Å", "Bader_charge_e": 0.68}]}], "structure_in_r²SCAN": {"shape": "One Sb lies on a 4-fold site of Ga, with 4 As at 2.63 Å.", "largest_force_eV_per_Å": 0.03, "triplet_above_the_closed_shell_at_this_structure_and_k_point_eV": 0.73, "nearest_and_most_shifted_atoms": {"columns": "atom, x, y and z (Å from the defect's middle), Bader charge (e), and initial-state shift (eV; As 3d, Ga 2p and In 3d) from its own site in the perfect crystal, or for one of the defect's own atoms from its reference. The initial-state shifts of Ga and In are rough here, with the d shell frozen, which has moved them by up to 0.6 eV, or more than their size", "rows": ["Sb1 0.000 0.000 0.000 +0.58 –", "As2 -2.194 -0.005 -1.453 -0.57 +1.04", "As3 2.194 -0.005 -1.453 -0.57 +1.04", "As4 0.000 -2.203 1.440 -0.57 +1.03", "As5 0.001 2.198 1.450 -0.57 +1.03", "Ga6 0.001 4.228 -0.064 +0.68 +0.48", "Ga7 -4.229 -0.006 0.057 +0.68 +0.48", "Ga8 4.229 -0.007 0.057 +0.68 +0.48", "Ga9 0.001 -4.238 -0.068 +0.68 +0.48", "In10 -2.153 -2.073 3.015 +0.71 +0.48", "In11 2.153 -2.072 3.016 +0.71 +0.48", "In12 -2.155 2.073 3.019 +0.71 +0.49", "In13 2.156 2.073 3.019 +0.71 +0.49", "In14 2.072 2.152 -3.023 +0.71 +0.48", "In15 -2.071 2.153 -3.023 +0.71 +0.48", "In16 -2.070 -2.159 -3.025 +0.71 +0.48"]}, "primitive_cell_Å": ["4.1530 0.0000 0.0000", "0.0000 4.1530 0.0000", "0.0000 0.0000 5.9224"], "supercell_matrix": [[3, -3, 0], [3, 3, 0], [0, 0, 3]], "nearest_image_Å": 17.6}, "run_times": ["r²SCAN relaxation in VASP, with core levels and a triplet's single point (216 atoms): 2,945 s on 16 vCPUs (AMD EPYC).", "r²SCAN relaxation of the perfect cell in VASP, with core levels (216 atoms): 1,506 s on 16 vCPUs (AMD EPYC).", "r²SCAN single point in VASP, and its Bader charges in critic2, 2 runs (216 atoms): 931 to 1,321 s each on 16 vCPUs (AMD EPYC, Intel Xeon).", "r²SCAN single points without a core hole and with each, in VASP, from a semilocal warm-up, 6 runs (216 atoms): 770 to 2,804 s each on 16 vCPUs (AMD EPYC).", "HSE06 single point without a core hole, in VASP, from a semilocal warm-up, 6 runs (216 atoms): 2,165 to 4,829 s each on 16 vCPUs (AMD EPYC, Intel Xeon).", "HSE06 single point with a core hole, in VASP, from a semilocal warm-up, 6 runs (216 atoms): 2,270 to 3,336 s each on 16 vCPUs (AMD EPYC).", "PBEsol single points without a core hole and with each, in VASP, from a semilocal warm-up, 6 runs (216 atoms): 571 to 1,661 s each on 16 vCPUs (AMD EPYC, Intel Xeon).", "PBEsol single point without a core hole, in VASP, from a semilocal warm-up (216 atoms): 262 s on 16 vCPUs (AMD EPYC)."]}